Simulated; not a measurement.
{"formula": "Sr6PtAu5", "space_group": "Cmmm", "property": "relaxed structure and formation energy", "method": {"name": "r²SCAN", "program": "our DFT code", "known_error": "On alloys and other crystals with few anions or none in our tests, it missed measured formation enthalpies by 0.05 eV per atom and volumes by 1.5% on average. Its competing phases and elements may have used any of our builds. Put on one zero, their energies agreed within 0.13 meV per atom in nine of ten, but about one magnetic run in fifty ended in another state."}, "notes": ["A learned potential took the relaxation's first steps, and DFT finished it. No distortion of lower symmetry was looked for, except any that an order of spins or orbitals brings, so the crystal may be unstable against one.", "The values with spin–orbit coupling rest on a further run, with no atom moved. All the others leave it out. In our tests on six compounds, our DFT code and VASP differed by 0.01 eV per atom on average in the coupling's effect on the formation energy.", "The hull is built from a list of measured and predicted phases of these elements, in the same method. Most of those were relaxed by a learned potential and then loosely by DFT, which in a few left the potential's cell as it was.", "In our tests the cohesive energies of 22 transition metals missed by 0.4 eV per atom on average, and a compound carries its elements' errors in proportion.", "The states at the Fermi level are averaged over about 0.1 eV.", "A label such as Sr1 counts that element's sites, in the structure's order.", "The formation energy is relative to fcc Sr (ferromagnetic in r²SCAN, unlike the real metal; the moments lower that metal by about 8 meV per Sr atom), fcc Pt and fcc Au.", "Our list of phases has no other structure of this formula, so none was compared."], "values": {"formation_energy_eV_per_atom": -0.774, "energy_above_hull_meV_per_atom": 65, "cohesive_energy_eV_per_atom": 3.57, "band_gap_eV": 0.0, "states_at_fermi_level_per_eV_per_atom": 0.62, "unenhanced_sommerfeld_coefficient_mJ_per_K2_per_mol_of_atoms": 1.46, "density_g_per_cm3": 8.74, "volume_Å3_per_atom": 27.01, "magnetic_order": "none", "formation_energy_with_spin_orbit_eV_per_atom": -0.753, "band_gap_with_spin_orbit_eV": 0.0, "states_at_fermi_level_with_spin_orbit_per_eV_per_atom": 0.61, "dimensions_of_bonding": 3, "is_polar": false, "nearest_neighbours_Å": {"Sr–Pt": 3.22, "Sr–Au": 3.24}, "neighbours": {"Sr1": "2 Pt at 3.24 Å, 6 Au (2 at 3.28 and 4 at 3.31 Å) and 5 Sr (1 at 3.68 and 4 at 3.74 Å)", "Sr2": "1 Pt at 3.22 Å, 7 Au at 3.24 to 3.32 Å and 6 Sr at 3.74 to 3.85 Å", "Pt": "8 Sr (4 at 3.22 and 4 at 3.24 Å) [cube]", "Au1": "8 Sr (4 at 3.24 and 4 at 3.31 Å)", "Au2": "8 Sr (4 at 3.26, 2 at 3.27 and 2 at 3.28 Å)", "Au3": "8 Sr (4 at 3.29, 2 at 3.31 and 2 at 3.32 Å)"}, "shortest_distances_of_other_pairs_Å": {"Au–Au": 3.71, "Pt–Au": 3.79}, "lowest_mixture_of_other_formulas": [{"formula": "SrAu", "space_group": "P2_1/m", "share_of_atoms": 0.667, "formation_energy_eV_per_atom": -0.822, "structure_is_from": "the Materials Project"}, {"formula": "Sr2PtAu", "space_group": "P2_1/m", "share_of_atoms": 0.333, "formation_energy_eV_per_atom": -0.875, "structure_is_from": "Alexandria"}], "energy_above_that_mixture_meV_per_atom": 65}, "structure": {"cell": {"a": 5.339, "b": 16.015, "c": 7.582}, "sites": [["Sr", "4k", 0, 0, 0.2426], ["Sr", "8n", 0, 0.3367, 0.2471], ["Pt", "2b", 0.5, 0, 0], ["Au", "2c", 0.5, 0, 0.5], ["Au", "4i", 0, 0.1697, 0], ["Au", "4j", 0, 0.1672, 0.5]], "relaxed_in": "r²SCAN", "before_relaxation": {"source": "a calculated one from the Alexandria database", "space_group": "Cmmm", "cell": {"a": 5.399, "b": 16.076, "c": 7.674}, "sites": [["Sr", "4k", 0, 0, 0.2421], ["Sr", "8n", 0, 0.3368, 0.2467], ["Pt", "2b", 0.5, 0, 0], ["Au", "2c", 0.5, 0, 0.5], ["Au", "4i", 0, 0.1696, 0], ["Au", "4j", 0, 0.1672, 0.5]]}}, "notes_on_the_results": {"notes": ["No lower state came from starting with parallel or opposed spins."]}, "run_times": {"relaxation_and_ground_state": ["The learned potential PET-MAD, first guess at the structure, which DFT may not use (12 atoms): 13 s on 4 vCPUs (AMD EPYC).", "Our DFT code, r²SCAN single point, 10 runs (12 atoms): from 10 s (24 k-points, spin-polarised) to 25 s (120 k-points, spin-polarised, light settings) on 4 vCPUs (AMD EPYC), summing to 3.0 min.", "Our DFT code, r²SCAN single point (12 atoms, 270 k-points): 10 s on 16 vCPUs (AMD EPYC).", "Our DFT code, r²SCAN relaxation (12 atoms, 144 k-points, 4 steps): 13 s on 16 vCPUs (AMD EPYC).", "Our DFT code, r²SCAN single point with band energies (12 atoms, 144 k-points, bands at 116 k-points): 15 s on 16 vCPUs (AMD EPYC).", "Our DFT code, r²SCAN single point with density of states (12 atoms, 72 k-points, 576-point k-mesh for the density of states): 14 s on 16 vCPUs (AMD EPYC).", "Our DFT code, r²SCAN+SOC single point with density of states (12 atoms, 72 k-points, 576-point k-mesh for the density of states): 39 s on 16 vCPUs (AMD EPYC).", "Together these used 37 vCPU-minutes."]}}